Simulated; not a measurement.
{"formula": "Ag3S2", "space_group": "Fdd2", "property": "relaxed structure and formation energy", "method": {"name": "r²SCAN", "program": "dft", "known_error": "On compounds other than oxides and halides in our tests, it missed measured formation enthalpies by 0.06 eV per atom and volumes by 1.6% on average. Its competing phases and elements may have used any of our builds. Put on one zero, their energies agreed within 0.13 meV per atom in nine of ten, but about one magnetic run in fifty ended in another state."}, "notes": ["A learned potential took the relaxation's first steps, and DFT finished it. No distortion of lower symmetry was looked for, except any that an order of spins or orbitals brings, so the crystal may be unstable against one.", "The hull is built from a list of measured and predicted phases of these elements, in the same method. Most of those were relaxed by a learned potential and then loosely by DFT, which in a few left the potential's cell as it was.", "In our tests the cohesive energies of 22 transition metals missed by 0.4 eV per atom on average, and a compound carries its elements' errors in proportion.", "The states at the Fermi level are averaged over about 0.1 eV.", "A label such as Ag1 counts that element's sites, in the structure's order.", "The formation energy is relative to fcc Ag and orthorhombic S₈.", "Our list of phases has no other structure of this formula, so none was compared."], "values": {"formation_energy_eV_per_atom": -0.047, "energy_above_hull_meV_per_atom": 69, "cohesive_energy_eV_per_atom": 2.95, "band_gap_eV": 0.0, "states_at_fermi_level_per_eV_per_atom": 0.47, "unenhanced_sommerfeld_coefficient_mJ_per_K2_per_mol_of_atoms": 1.12, "density_g_per_cm3": 6.36, "volume_Å3_per_atom": 20.24, "magnetic_order": "none", "dimensions_of_bonding": 3, "is_polar": true, "nearest_neighbours_Å": {"Ag–S": 2.48}, "neighbours": {"Ag1": "4 S (2 at 2.52 and 2 at 2.57 Å) and 4 Ag (2 at 3.01 and 2 at 3.11 Å) [AgS₄ square, angles 83 to 95°]", "Ag2": "4 S (3 at 2.48 to 2.63 and 1 at 3.21 Å) and 2 Ag at 3.01 and 3.11 Å [AgS₄, with angles of 80 to 145°; 1 more S at 3.78 Å]", "S": "6 Ag (5 at 2.48 to 2.63 and 1 at 3.21 Å)"}, "lowest_mixture_of_other_formulas": [{"formula": "Ag2S", "space_group": "Cmcm", "share_of_atoms": 0.8, "formation_energy_eV_per_atom": -0.125, "structure_is_from": "the Materials Project"}, {"formula": "AgS2", "space_group": "Pa-3", "share_of_atoms": 0.2, "formation_energy_eV_per_atom": -0.08, "structure_is_by_analogy": true}], "energy_above_that_mixture_meV_per_atom": 69}, "structure": {"cell": {"a": 12.924, "b": 16.618, "c": 3.769}, "sites": [["Ag", "8a", 0, 0, 0], ["Ag", "16b", 0.0458, 0.1554, 0.3782], ["S", "16b", 0.1213, 0.2744, 0.7597]], "relaxed_in": "r²SCAN", "before_relaxation": {"source": "a calculated one from the Alexandria database", "space_group": "Fdd2", "cell": {"a": 12.826, "b": 16.752, "c": 3.848}, "sites": [["Ag", "8a", 0, 0, 0], ["Ag", "16b", 0.046, 0.1533, 0.3865], ["S", "16b", 0.1197, 0.2726, 0.762]]}}, "notes_on_the_results": {"notes": ["Through its 4 S, Ag1 shares edges with 4 Ag, and corners with 12 Ag (Ag–S–Ag 73 to 140°). Through its 4 S, Ag2 shares edges with 3 Ag, and corners with 14 Ag (Ag–S–Ag 73 to 145°).", "No lower state came from starting with parallel or opposed spins."]}, "run_times": {"relaxation_and_ground_state": ["The learned potential PET-MAD, first guess at the structure, which DFT may not use (10 atoms): 16 s on 4 vCPUs (Intel Xeon).", "r²SCAN single point, 5 runs (10 atoms): from 9 s (192 k-points, light settings) to 28 s (192 k-points, spin-polarised, light settings) on 4 vCPUs (AMD EPYC), summing to 85 s.", "r²SCAN single point, 6 runs: from 14 s (10 atoms, 540 k-points) to 47 s (20 atoms, 96 k-points, spin-polarised, light settings) on 16 vCPUs (AMD EPYC), summing to 2.8 min.", "r²SCAN relaxation (10 atoms, 180 k-points, 6 steps): 18 s on 16 vCPUs (AMD EPYC).", "r²SCAN single point with band energies (10 atoms, 375 k-points, bands at 241 k-points): 17 s on 16 vCPUs (AMD EPYC).", "Together these used 60 vCPU-minutes."]}}